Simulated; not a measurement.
{"material": "amorphous Nb₀.₇Si₀.₃O₁.₇₁N₀.₄₃ on GaN", "family": "amorphous insulators on GaN and silicon carbide", "design": {"channel": "GaN", "host": "Nb", "guest": "Si", "share": 0.3, "nitrogen": 0.2}, "what": "one cell of amorphous Nb₀.₇Si₀.₃O₁.₇₁N₀.₄₃", "formula": "Nb24N14O59Si10", "method": "Quenched from the melt with the learned potential PET-MAD, which also gave the vibrations, and relaxed with its cell in r²SCAN (our DFT code). The gap with vibrations is from one snapshot, so its difference from the gap at rest is noisy. A gap is at Γ. It passes over one filled level for every 20 anions, and up to as many empty ones that are spread over fewer than ten atoms. The optical permittivity is from r²SCAN in VASP.", "check_against_measurements": {"summary": "Barriers for holes were compared with 18 photoemission values from three groups, mostly of simple oxides on GaN. A change of insulator within one group's values was 0.63 eV off, against 1.03 eV for predicting no change, but among the metal oxides alone it was hardly better than predicting no change. Barriers for electrons failed the same check (1.6 eV off, no better than no change), and oxynitrides, the interface's own dipole and the other properties are unchecked.", "properties": {"barrier for holes": {"bar": "missed, with an error in a change of 0.63 eV, where 0.5 was allowed and predicting no change gives 1.03", "least_change_taken_as_resolved": "0.65 eV"}}, "failed": {"barrier for electrons": "an error in a change of 1.63 eV, against a bar of 0.50 and 1.60 for predicting no change"}}, "known_limit": "Against 12 measured cases on GaN and SiC, ten of this method's conduction edges were within about 0.8 eV, as often high as low. MgO's was about 3 eV too low, and that of an oxide of Al and Ti 1.5 eV too high. So a change in the barrier for electrons between insulators was no better than predicting none.", "caveats": ["By our own rule, a cell is partly crystallised if its cations' strongest Bragg peak is over half a perfect crystal's. Glassy ones have 0.15 to 0.4 of it, and some lie between.", "The hybrid's gaps of these glasses can miss those of real films by about 2 eV either way. Silica's is 9.9 eV against a measured 8.9 (Afanas'ev and Stesmans, 2000), and MgO's barriers on GaN are 2.3 eV for holes and 0.1 for electrons, against a measured 1.2 and 2.8 (Supardan and colleagues, 2019)."], "quench_ps": 14.4, "partly_crystallised": false, "gap_ev": {"r2scan": 2.906, "hse06": 3.761, "dielectric_dependent_pbe0": 4.476, "dielectric_dependent_pbe0_with_vibrations": 4.177}, "cations": {"Nb": {"anions_around": 5.25, "median_bond_angstrom": 1.958}, "Si": {"anions_around": 4.0, "median_bond_angstrom": 1.634}}, "largest_force_left_ev_angstrom": 0.042, "structure_from_learned_potential": {"lattice_angstrom": [[11.883, 0.0, 0.0], [0.0, 11.883, 0.0], [0.0, 0.0, 11.883]], "sites_fractional": [["O", 0.4204, 0.8591, 0.7963], ["O", 0.2365, 0.3796, 0.3784], ["O", 0.8089, 0.5209, 0.42], ["O", 0.2642, 0.2813, 0.1798], ["N", 0.4117, 0.728, 0.35], ["O", 0.5074, 0.2136, 0.8303], ["Nb", 0.3258, 0.8461, 0.3176], ["Nb", 0.5679, 0.1268, 0.9588], ["Si", 0.499, 0.8862, 0.1048], ["Nb", 0.1986, 0.4261, 0.2256], ["Nb", 0.0883, 0.9142, 0.4438], ["Nb", 0.2345, 0.3482, 0.5326], ["Nb", 0.6846, 0.4017, 0.0349], ["N", 0.868, 0.5325, 0.7537], ["O", 0.8954, 0.9994, 0.9624], ["O", 0.8203, 0.3821, 0.5955], ["Nb", 0.0161, 0.1628, 0.5016], ["O", 0.4929, 0.2999, 0.2807], ["O", 0.5252, 0.4136, 0.0671], ["Si", 0.9803, 0.4026, 0.03], ["O", 0.5247, 0.7867, 0.0154], ["O", 0.6905, 0.0467, 0.0365], ["O", 0.0647, 0.3725, 0.7336], ["Nb", 0.2187, 0.9264, 0.0933], ["O", 0.0625, 0.4134, 0.1399], ["O", 0.0896, 0.8942, 0.8107], ["N", 0.9187, 0.725, 0.8868], ["O", 0.9926, 0.1928, 0.3423], ["N", 0.9846, 0.9637, 0.5441], ["O", 0.0802, 0.5914, 0.7779], ["Si", 0.8186, 0.027, 0.0704], ["Nb", 0.0163, 0.2412, 0.8036], ["O", 0.6495, 0.3013, 0.6906], ["Si", 0.7209, 0.7845, 0.4794], ["O", 0.6677, 0.2529, 0.9935], ["N", 0.8236, 0.9006, 0.1516], ["N", 0.8457, 0.1313, 0.4841], ["O", 0.3783, 0.1382, 0.4355], ["Nb", 0.608, 0.5992, 0.7873], ["O", 0.9818, 0.705, 0.2434], ["O", 0.7046, 0.4601, 0.1887], ["N", 0.6786, 0.4762, 0.8866], ["O", 0.748, 0.8089, 0.347], ["Nb", 0.7616, 0.3931, 0.7631], ["O", 0.86, 0.9223, 0.7434], ["O", 0.0048, 0.5375, 0.5764], ["O", 0.7281, 0.9072, 0.542], ["O", 0.7413, 0.1221, 0.6663], ["Nb", 0.3027, 0.061, 0.5647], ["O", 0.9751, 0.1585, 0.6665], ["O", 0.9865, 0.5201, 0.9608], ["Nb", 0.9745, 0.8504, 0.1854], ["O", 0.4524, 0.1974, 0.0554], ["O", 0.1733, 0.0448, 0.1586], ["Si", 0.5065, 0.6533, 0.4241], ["N", 0.7589, 0.2857, 0.3536], ["O", 0.6399, 0.755, 0.8071], ["O", 0.4415, 0.0621, 0.6423], ["O", 0.0863, 0.7495, 0.4358], ["N", 0.1806, 0.8077, 0.2467], ["O", 0.8481, 0.3831, 0.0518], ["Nb", 0.3509, 0.5952, 0.6516], ["N", 0.6044, 0.025, 0.819], ["O", 0.4915, 0.9851, 0.0057], ["O", 0.4403, 0.5841, 0.5206], ["O", 0.8562, 0.2816, 0.8191], ["O", 0.0294, 0.2993, 0.9539], ["Nb", 0.5427, 0.8718, 0.869], ["Nb", 0.8325, 0.0022, 0.6099], ["Nb", 0.5708, 0.1366, 0.7064], ["Si", 0.0902, 0.4994, 0.6785], ["N", 0.4572, 0.5824, 0.7761], ["O", 0.0591, 0.8622, 0.0528], ["Nb", 0.7279, 0.2515, 0.5277], ["Si", 0.7193, 0.9073, 0.2553], ["O", 0.0752, 0.3074, 0.5182], ["Nb", 0.4162, 0.3222, 0.1451], ["O", 0.3264, 0.4758, 0.1566], ["Nb", 0.9466, 0.8736, 0.8704], ["O", 0.2478, 0.2046, 0.6105], ["O", 0.148, 0.0775, 0.4633], ["O", 0.8649, 0.1276, 0.1493], ["Nb", 0.4844, 0.2573, 0.441], ["O", 0.3989, 0.3441, 0.5391], ["O", 0.2857, 0.7234, 0.651], ["Nb", 0.8396, 0.1586, 0.3102], ["O", 0.1538, 0.5719, 0.2957], ["N", 0.588, 0.1685, 0.5234], ["O", 0.8109, 0.7044, 0.5446], ["O", 0.9975, 0.9441, 0.313], ["O", 0.2728, 0.9202, 0.4619], ["O", 0.5782, 0.5663, 0.3487], ["O", 0.5948, 0.737, 0.4901], ["Si", 0.1791, 0.998, 0.8209], ["O", 0.2372, 0.9982, 0.6984], ["O", 0.6131, 0.3757, 0.4676], ["O", 0.5949, 0.8912, 0.2021], ["Nb", 0.6939, 0.4525, 0.3447], ["Si", 0.1071, 0.6961, 0.3089], ["Nb", 0.846, 0.5512, 0.5867], ["N", 0.2221, 0.4809, 0.6263], ["N", 0.3723, 0.9028, 0.169], ["O", 0.2453, 0.9692, 0.9382], ["O", 0.1166, 0.1197, 0.8385], ["O", 0.6754, 0.54, 0.6569], ["O", 0.7314, 0.0309, 0.3086], ["Si", 0.96, 0.5945, 0.8497]]}, "structure_after_r2scan": {"lattice_angstrom": [[12.248, 0.166, -0.314], [0.166, 11.817, -0.112], [-0.314, -0.112, 11.764]], "sites_fractional": [["O", 0.4214, 0.8599, 0.7796], ["O", 0.2296, 0.3688, 0.3733], ["O", 0.7919, 0.5152, 0.4256], ["O", 0.2711, 0.289, 0.1556], ["N", 0.4254, 0.744, 0.3436], ["O", 0.5151, 0.2178, 0.8266], ["Nb", 0.3341, 0.8593, 0.3163], ["Nb", 0.5651, 0.1292, 0.9608], ["Si", 0.4931, 0.8906, 0.1027], ["Nb", 0.2058, 0.423, 0.224], ["Nb", 0.0924, 0.9194, 0.4462], ["Nb", 0.233, 0.3421, 0.5351], ["Nb", 0.6888, 0.3999, 0.0375], ["N", 0.8688, 0.5287, 0.7606], ["O", 0.8864, 0.9941, 0.9664], ["O", 0.8145, 0.3759, 0.5978], ["Nb", 0.0081, 0.1669, 0.5046], ["O", 0.486, 0.3016, 0.2841], ["O", 0.5337, 0.4156, 0.0694], ["Si", 0.9796, 0.4072, 0.0371], ["O", 0.5022, 0.7875, 0.0109], ["O", 0.6844, 0.0402, 0.0364], ["O", 0.07, 0.3693, 0.7403], ["Nb", 0.2223, 0.9322, 0.0926], ["O", 0.0627, 0.4157, 0.1501], ["O", 0.0921, 0.8943, 0.8066], ["N", 0.9265, 0.73, 0.8868], ["O", 0.9739, 0.1955, 0.347], ["N", 0.9792, 0.9574, 0.5339], ["O", 0.0783, 0.5875, 0.785], ["Si", 0.81, 0.02, 0.0714], ["Nb", 0.0192, 0.2428, 0.8098], ["O", 0.6553, 0.2989, 0.6937], ["Si", 0.7227, 0.7768, 0.4773], ["O", 0.6711, 0.2498, 0.9996], ["N", 0.8209, 0.8927, 0.1514], ["N", 0.8398, 0.1315, 0.4879], ["O", 0.3631, 0.1565, 0.4449], ["Nb", 0.6048, 0.5931, 0.7855], ["O", 0.0035, 0.7119, 0.2303], ["O", 0.7085, 0.4599, 0.1927], ["N", 0.6785, 0.4726, 0.887], ["O", 0.7458, 0.7965, 0.3437], ["Nb", 0.7654, 0.3917, 0.7678], ["O", 0.8729, 0.927, 0.7408], ["O", 0.9966, 0.5284, 0.5827], ["O", 0.7304, 0.9019, 0.5386], ["O", 0.736, 0.1138, 0.6636], ["Nb", 0.3057, 0.0642, 0.5706], ["O", 0.9752, 0.1624, 0.6667], ["O", 0.988, 0.525, 0.9699], ["Nb", 0.976, 0.8544, 0.1729], ["O", 0.4579, 0.2069, 0.0481], ["O", 0.1739, 0.0519, 0.1562], ["Si", 0.5066, 0.6544, 0.4212], ["N", 0.7373, 0.2787, 0.3519], ["O", 0.6335, 0.7477, 0.8171], ["O", 0.4435, 0.0582, 0.6407], ["O", 0.1097, 0.7564, 0.4244], ["N", 0.1984, 0.8114, 0.2341], ["O", 0.8511, 0.3888, 0.0526], ["Nb", 0.3481, 0.5867, 0.6419], ["N", 0.5998, 0.0187, 0.8175], ["O", 0.4906, 0.9895, 0.0025], ["O", 0.4332, 0.5968, 0.5127], ["O", 0.8619, 0.2792, 0.8217], ["O", 0.0299, 0.3028, 0.961], ["Nb", 0.535, 0.8683, 0.8673], ["Nb", 0.8342, 0.9986, 0.6056], ["Nb", 0.5746, 0.1326, 0.7072], ["Si", 0.0901, 0.4948, 0.6833], ["N", 0.4586, 0.5726, 0.766], ["O", 0.0605, 0.8729, 0.0452], ["Nb", 0.7169, 0.2475, 0.5323], ["Si", 0.7197, 0.897, 0.2516], ["O", 0.0778, 0.3057, 0.5208], ["Nb", 0.421, 0.3372, 0.1414], ["O", 0.3367, 0.4802, 0.1677], ["Nb", 0.9583, 0.8768, 0.8749], ["O", 0.2552, 0.2114, 0.6254], ["O", 0.1404, 0.0807, 0.4752], ["O", 0.8543, 0.1211, 0.1544], ["Nb", 0.4744, 0.2678, 0.4464], ["O", 0.3941, 0.3619, 0.5437], ["O", 0.2803, 0.7137, 0.6563], ["Nb", 0.8249, 0.1536, 0.3143], ["O", 0.1751, 0.5782, 0.2865], ["N", 0.5782, 0.1689, 0.523], ["O", 0.814, 0.699, 0.5479], ["O", 0.0104, 0.9434, 0.3029], ["O", 0.2786, 0.9307, 0.4619], ["O", 0.5628, 0.5566, 0.3442], ["O", 0.6036, 0.7262, 0.4888], ["Si", 0.1794, 0.9957, 0.8192], ["O", 0.2367, 0.0021, 0.6992], ["O", 0.606, 0.374, 0.4735], ["O", 0.5976, 0.8862, 0.1936], ["Nb", 0.6813, 0.4472, 0.3458], ["Si", 0.1298, 0.7044, 0.2958], ["Nb", 0.8433, 0.5453, 0.5924], ["N", 0.2154, 0.4781, 0.6273], ["N", 0.3766, 0.9216, 0.1715], ["O", 0.2497, 0.9655, 0.9366], ["O", 0.1152, 0.1172, 0.8439], ["O", 0.679, 0.5371, 0.6589], ["O", 0.7303, 0.0209, 0.3102], ["Si", 0.9629, 0.594, 0.8533]]}, "run_times": ["r²SCAN and HSE06 on the channel's crystal in our DFT code (4 atoms): 11 s on 16 vCPUs (Intel Xeon).", "melt, quench and vibrations of the glass with PET-MAD, 6 runs (107 atoms): 812 to 2,310 s each on 4 vCPUs (AMD EPYC, Intel Xeon).", "r²SCAN relaxation of the glass in our DFT code, 6 runs (107 atoms): 231 to 570 s each on 16 vCPUs (AMD EPYC, Intel Xeon).", "levels of the glass in our DFT code, once with HSE06 and twice with dielectric-dependent PBE0, 6 runs (107 atoms): 359 to 944 s each on 16 vCPUs (AMD EPYC, Intel Xeon).", "melt and quench of the insulator on the channel with PET-MAD, 10 runs (289 atoms): 555 to 2,943 s each on 16 vCPUs (AMD EPYC, Intel Xeon).", "r²SCAN relaxation of the stack in our DFT code, 10 runs (379 atoms): 423 to 1,309 s each on 16 vCPUs (AMD EPYC, Intel Xeon)."]}